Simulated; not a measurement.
{"formula": "Cs6CrAs4", "space_group": "P6_3mc", "property": "orbital make-up of the electronic states", "method": {"name": "r²SCAN+rVV10, with Löwdin's projections of the states", "program": "our DFT code", "known_error": "In our tests on 61 crystals, our DFT code and VASP agreed within 0.05 eV on a centre and 1 point on a share nine times in ten, but another choice of orbitals often changes a share by 10 to 60% of itself, and typically moves a centre by 0.1 eV, or by 0.3 for an early metal's d and 0.7 for a metal's p."}, "notes": ["Our DFT code projects the states on free atoms' orbitals, made orthogonal by Löwdin's method, and our own script averages over energy, so counts and shares are approximate.", "A shell's centre is the mean energy of the middle 80% of its filled states, over all its element's atoms, and its marks are the means around their 10% and 90% points. Its count includes its share of the bonds, so a formally empty shell has one too.", "Energies are from the valence-band top, and states are counted down to −17 eV. A shell may have gaps between its marks, so its centre is a mean and needn't be a level. Weight in a distant band can pull a mark far out, and the centre too.", "The shares of the highest filled and the lowest empty state are means over any states that are degenerate with them. Those within 0.3 eV can differ, since a flatter band nearby can outweigh that state.", "The empty d shell of Cs isn't projected on, so the other atoms' shares take in part of that weight.", "These states are calculated without spin–orbit coupling, which would split Cs 5p.", "The remaining notes are on the crystal's structure and ground state.", "r²SCAN puts the magnetic metals Cr, Fe and Co too low in energy beside many of their compounds, so one that has been made can seem unstable, most of all where that element is among its competing phases."], "caution": "Some of these results are doubtful; see the notes after them.", "structure": {"cell": {"a": 10.733, "c": 8.788}, "sites": [["Cs", "6c", 0.145, 0.855, 0], ["Cs", "6c", 0.4633, 0.5367, 0.3093], ["Cr", "2b", "1/3", "2/3", 0.7084], ["As", "2b", "1/3", "2/3", 0.9685], ["As", "6c", 0.2157, 0.7843, 0.6262]], "relaxed_in": "r²SCAN+rVV10", "starting_structure": "a calculated one from the Alexandria database"}, "values": {"filled_shells": {"Cs 5p": {"electrons_per_atom": 5.9, "centre_eV": -9.98, "lower_mark_eV": -10.7, "upper_mark_eV": -9.3}, "Cr 3d": {"electrons_per_atom": 5.1, "centre_eV": -2.15, "lower_mark_eV": -3.8, "upper_mark_eV": -1.9}, "As 4s": {"electrons_per_atom": 1.7, "centre_eV": -9.81, "lower_mark_eV": -11.1, "upper_mark_eV": -9.0}, "As 4p": {"electrons_per_atom": 4.3, "centre_eV": -1.61, "lower_mark_eV": -2.8, "upper_mark_eV": -0.5}}, "shares_within_0.3_eV_of_the_valence_band_top_percent": {"As 4p": 91, "the rest": 9}, "shares_within_0.3_eV_of_the_conduction_band_bottom_percent": {"Cr 3d": 31, "As 4p": 10, "As 4s": 5, "the rest": 55}, "shares_of_the_highest_filled_state_percent": {"As 4p": 94, "the rest": 6}, "shares_of_the_lowest_empty_state_percent": {"Cr 3d": 30, "As 4s": 7, "As 4p": 3, "the rest": 60}}, "ground_state": {"method": "r²SCAN+rVV10", "program": "our DFT code", "energy_above_hull_meV_per_atom": 36, "magnetic_order": "none"}, "notes_on_the_results": {"notes": ["The highest energy at which Cs 5p holds most of the states is −8.91 eV, and the next band begins 5.90 eV above that.", "The rest of the states lies in shells that aren't named, such as most elements' outer s, or in no orbital, as between the atoms. At the conduction-band bottom it is so large that the named shells are a poor description. Most metals' empty p shells aren't projected on, so their neighbours' counts and shares take in part of that weight.", "The remaining notes are on the crystal's structure and ground state.", "In r²SCAN+rVV10, a gap as narrow as this crystal's is often half the real one, or less."]}, "run_times": {"this_property": ["Our DFT code, r²SCAN+rVV10 single point with density of states (22 atoms, 4×4×4 k-mesh, 252-point k-mesh for the density of states): 2.3 min on 16 vCPUs (Intel Xeon)."]}}